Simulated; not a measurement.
{"formula": "Li2NiAlO4", "space_group": "P2/m", "property": "magnetic ground state among collinear orders", "method": {"name": "r²SCAN+U (U = 2.4 eV on Ni)", "program": "dft", "known_error": "On oxides and halides with a U in our tests, it told rightly whether a magnet has a net moment or is an antiferromagnet in 158 of 184, missed measured ordered moments by 0.3 μB on average, and gave an order to 10 of 11 that really have none. Its competing phases and elements may have used any of our builds. Put on one zero, their energies agreed within 0.13 meV per atom in nine of ten, but about one magnetic run in fifty ended in another state."}, "notes": ["The moments are spins alone, and a site's is that within a sphere whose radius is about 0.4 of its atom's shortest bond.", "A label such as Ni2 counts that element's sites, in the structure's order.", "In our tests on oxides of divalent Mn or Ni, the gap in r²SCAN with a U was mostly too narrow, by up to 1.8 eV."], "caution": "Some of these results are doubtful; see the notes after them.", "values": {"magnetic_order": "antiferromagnetic", "kind_of_order_is_decided_in_this_method": true, "net_moment_μB_per_formula_unit": 0.0, "site_moments_μB": {"Ni2": [1.66, -1.66], "O3": [0.05, -0.05], "O2": [0.04, -0.04]}, "list_of_orders_from_another_structure_or_filling": [{"order": "parallel spins (1.2 μB on Ni)", "energy_meV_per_magnetic_atom": 0}, {"order": "spins opposed in none of the Ni–Ni pairs at 2.84 Å, none at 4.88 Å and all at 5.01 Å (1.2 μB on Ni)", "energy_meV_per_magnetic_atom": 24}, {"order": "spins opposed in all of the Ni–Ni pairs at 2.84 Å, all at 4.88 Å and all at 5.01 Å (1.2 μB on Ni)", "energy_meV_per_magnetic_atom": 31}, {"order": "spins opposed in all of the Ni–Ni pairs at 2.84 Å, all at 4.88 Å and none at 5.01 Å (1.2 μB on Ni)", "energy_meV_per_magnetic_atom": 47}]}, "structure": {"cell": {"a": 4.882, "b": 5.677, "c": 5.006, "beta": 109.17}, "sites": [["Li", "1d", 0.5, 0, 0], ["Li", "1e", 0.5, 0.5, 0], ["Li", "2i", 0, 0.2556, 0], ["Ni", "1c", 0, 0, 0.5], ["Ni", "1f", 0, 0.5, 0.5], ["Al", "2l", 0.5, 0.2531, 0.5], ["O", "2m", 0.2556, 0, 0.2877], ["O", "2n", 0.2826, 0.5, 0.2708], ["O", "4o", 0.2491, 0.2319, 0.7193]], "relaxed_in": "r²SCAN+U (U = 2.4 eV on Ni)", "starting_structure": "a calculated one from the Alexandria database"}, "ground_state": {"method": "r²SCAN+U", "program": "dft", "energy_above_hull_meV_per_atom": 0}, "notes_on_the_results": {"notes": ["By their coarse meshes of k-points, the list's energies can be several meV off.", "The runs in the list of orders may have had another structure, spin state or filling of the orbitals than the ground state, so their energies needn't measure the coupling of its spins.", "The starting structure has space group P2/m with 8 atoms in the primitive cell.", "Spins are opposed in all of the Ni2–Ni2 pairs at 4.88 Å and in none at 5.01 Å. The spins form alternating (110) layers, 3.6 Å apart.", "This is the lowest state found from 18 collinear starts and from another calculation's result. The list's distances and energies, per magnetic atom, are from rougher runs with fewer k-points, on one structure close to the final one. The order that ends lowest has all at 4.88 Å and none at 5.01 Å opposed. With the two compared states relaxed and with the full k-points, this state lies 2.4 meV per magnetic atom below parallel spins. The two may differ in their structure, moments or orbitals as well as their order, so that needn't be a coupling of the spins, and the lead may be smaller. The list leaves out further states. The atoms that count as magnetic here are half of the Ni.", "Parallel spins end 229 meV per magnetic atom lower from a later start than from an earlier one, which may come from another structure, other moments or another filling of the orbitals.", "The search for the ground state also went on from the structure and moments of another calculation of this crystal, which had ended lower than its usual starts, and whose times aren't counted here. That calculation began from its own structure, in space group P2/m, which may have been a measured one."]}}